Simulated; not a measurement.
{"title": "HCl breaking the last Si–O back bond of (*O)SiF₃, on amorphous SiO₂ with 4.1 OH per nm² (after 2 HF), at site 3", "sort": "cleavage of the last back bond", "process": "chemical etching, by neutral molecules or atoms in a vacuum, with no ions, light or solvent", "equation": "(*O)SiF₃ + HCl(g) → *OH + SiClF₃(g)", "notation": "A star marks an atom that is bound to the rest of the solid, a dot a dangling bond, and (g) one molecule or atom in the gas.", "surface": "amorphous SiO₂ with 4.1 OH per nm². On the reacting Si atom, F took the place of OH. The surface had already been through (*O)₃SiF + HF(g) → (*O)₂SiF₂ + *OH. Then came (*O)₂SiF₂ + HF(g) → (*O)SiF₃ + *OH. Each earlier step gave the lowest such product that a search found, whatever its barrier. The values are those of this slab's site 3 alone, and a glass's other sites can differ widely, even with the same formula.", "molecules": ["HCl, hydrogen chloride"], "series": [{"series": "A molecule breaks one of a surface atom's bonds (the proton's relay: none; the surface: amorphous SiO₂ with 4.1 OH per nm²; the site: 3; the bond: to *O (a back bond); the atom's end groups: F₃; the atom's bonds to the solid: 1; the earlier steps: 2 × HF)", "what_changes": "the etchant", "here": "HCl"}, {"series": "A molecule breaks one of a surface atom's bonds (the etchant: HCl; the proton's relay: none; the atom's end groups: F₃; the atom's bonds to the solid: 1; the earlier steps: 2 × HF; the kind of bond: one to the solid)", "what_changes": "the surface and its site", "here": "amorphous SiO₂ with 4.1 OH per nm²; site 3; (*O)SiF₃; bond to *O (a back bond)"}, {"series": "A molecule breaks one of a surface atom's bonds (the etchant: HCl; the proton's relay: none; the surface: amorphous SiO₂ with 4.1 OH per nm²; the site: 3; the atom's end groups at first: F; the kind of bond: one to the solid; the earlier steps' gas: HF)", "what_changes": "the number of earlier steps on that atom", "here": "2, (*O)SiF₃, bond to *O (a back bond)"}], "method": {"slab": "The slab was cut from a glass that the learned potential PET-MAD-S 1.6 quenched from the melt, and that r²SCAN+rVV10 relaxed to zero stress. Its lower part is held, and the cut bonds there are capped with H or OH. That potential chose which silanols to condense, and annealed the top, and r²SCAN+rVV10 then chose among several forms. For this record DFT relaxed all but the 34 held atoms of the slab's 104 (Si₂₉H₁₃O₅₉F₃), in a periodic cell of 12.05 by 12.04 Å at 91° (1.45 nm²) that is 25 Å high.", "dft": "Plane-wave PAW DFT, with a cutoff of 570 eV (around which the plane waves fade out), the Γ point alone, Gaussian smearing of 0.01 eV and a dipole correction. Each gas is one molecule in a box, at the same cutoff. Structures were converged on r²SCAN+rVV10's own forces, to 0.03 eV/Å unless a doubt says otherwise, by our optimiser, in which a learned potential only chooses the next point. Each energy is then a single point with a search for lower electronic states, magnetic ones included. The values in HSE06-D3(BJ), rev-vdW-DF2, RPBE and ωB97M-V are such single points on r²SCAN+rVV10's structures, and not those methods' own minima or saddles. RPBE has no dispersion term, so can put a state that dispersion binds, as it does a large adsorbed molecule, far too high.", "search": "Paths were searched with the potential PET-MAD (PET-MAD-S 1.6, learned from r²SCAN without spin), with D3(BJ) added. From 1 choice of reacting atoms it relaxed 210 poses with the bonds half made, tried to climb from 35 of them to saddles, and drove the bonds from 16 other starts, and found 22 paths, repeats included. 7 of the lowest paths were then tried in DFT. The record gives one that runs downhill from the gas if there is one, and otherwise the lowest, preferring those without side reactions. Each saddle has a negative curvature in DFT, and was followed down on both sides. A lower path, or another reaction altogether, may exist. Any barrier between the gas and the path's start wasn't searched for in DFT. Beside those counts, a second search from 40 new starts, with another learned potential, offered DFT two further paths. The lowest product was also sought by a second search, from new starts.", "clusters": "A value “on a cluster” is the slab's in ωB97M-V, plus the named method's less ωB97M-V's on H4ClF3OSi2, which is cut from each structure around the reacting atoms, with H on its 3 cut bonds. A gas is its own cluster. Those runs are the DFT code's, all-electron and scalar-relativistic, with the functionals in x2c-TZVPPall with added diffuse functions, and with no counterpoise correction. CCSD(T) is on restricted Hartree–Fock orbitals, with a frozen core and frozen natural orbitals, in x2c-TZVPPall, and MP2 adds the step to x2c-QZVPPall with diffuse functions, without extrapolating. Whatever the cluster leaves out, such as most of a molecule's binding by dispersion, stays the hybrid's. As a test of the cut, the change from r²SCAN+rVV10 to ωB97M-V in the barrier differs by 0.10 eV between cluster and slab, or 7% of that value. The lowest product has a cluster of its own, around its reacting atoms and any other changed bonds, which is cut from the surface before the step too. No test of that cut is given.", "zero_point_terms": "They are harmonic, from the vibrations of 8 atoms at and around the reacting bonds, with all the others held.", "warnings": "The optimiser's points go through the program's interface for dynamics, which can warn of a trajectory's energy whenever the search jumps to an unrelated structure. A real change of electronic state at a given structure shows against its single point, and is then listed as a doubt."}, "known_errors": ["Where 17 saddles from the same search were set against experiments, mostly for small molecules on silicon and metals, r²SCAN+rVV10's energy from the gas was off by 0.38 eV on average (70% of their mean size), and too low in 16. Against seven measured activation energies of eliminations from silanes, halodisilanes and germanes in the gas, r²SCAN+rVV10 with zero-point terms was off by 0.18 eV on average (8%), and missed our mark on the changes between like reactions (0.28 eV off, or about 100% of their mean size). On those molecules ωB97M-V (7%) and CCSD(T) (5%) met our marks. The highest step of one atom's removal didn't predict the measured activation energies of eight whole etches of Si and SiO₂, and missed our mark. Three of those, all by halogens or their atoms, had a stage for which no path to a stable product was found, and the other five were off by 0.8 eV on average (about 80%).", "In a random 44 steps with a whole barrier, a harder search from another seed moved that by a mean 0.04 eV (3%), and lowered no highest saddle by over 0.05 eV, but in two it found only a barrier 0.3 or 0.5 eV (5 or 48%) higher. Of eight with a partial or stray path, it lowered one by 1.05 eV (75% of those barriers' mean). Of 11 with no barrier, it gave a saddle in one. ", "Energies are electronic ones, extrapolated to no smearing, with no zero-point, thermal or entropy terms and no spin–orbit coupling. They hold for this slab and coverage, and the slab's size wasn't varied for this case.", "A surface that earlier steps prepared may not be in its lowest form. "], "doubts": ["This is one patch of 1.5 nm² of one glass, whose sites differ from each other and from other patches'. It has strained small rings, and hollows about 5 Å deep."], "reacting_bonds": {"mechanism_searched": "The reacting Si atom gains Cl, and the O atom from which it parts gains H.", "site_and_mechanism": "directly", "bonds_to_form": ["Si79–Cl105", "O80–H106"], "bonds_to_break": ["Cl105–H106", "Si79–O80"]}, "outcome": "Two saddles were found on the path.", "values": [{"quantity": "barrier", "definition": "The energy of saddle 1 less that of the adsorbed complex. It's the path's largest rise from a minimum to a later saddle. The path itself starts 0.36 eV above the latter, and no barrier between those two was calculated.", "eV": {"r²SCAN+rVV10": 1.45, "CCSD(T) on a cluster": 1.62, "HSE06-D3(BJ)": 1.55, "rev-vdW-DF2": 1.5, "RPBE": 1.58, "ωB97M-V": 1.48}, "agreement": "The slab's 4 methods with dispersion span 0.10 eV, or 7% of r²SCAN+rVV10's value.", "zero_point_term_to_add_eV": {"r²SCAN+rVV10": 0.01}}, {"quantity": "saddle's energy from the gas", "definition": "The energy of saddle 1 less that of the reactants apart. It's negative where the saddle lies below the gas's level.", "eV": {"r²SCAN+rVV10": 0.84, "CCSD(T) on a cluster": 1.13, "HSE06-D3(BJ)": 0.96, "rev-vdW-DF2": 0.94, "RPBE": 1.4, "ωB97M-V": 0.99}, "agreement": "The slab's 4 methods with dispersion agree on the sign, and span 0.15 eV, or 18% of r²SCAN+rVV10's value. RPBE, without dispersion, has the same sign as r²SCAN+rVV10.", "zero_point_term_to_add_eV": {"r²SCAN+rVV10": 0.06}}, {"quantity": "reverse barrier", "definition": "The energy of saddle 1 less that of the path's end. It's the largest such rise on the way back from the path's end.", "eV": {"r²SCAN+rVV10": 0.54, "CCSD(T) on a cluster": 0.72, "HSE06-D3(BJ)": 0.66, "rev-vdW-DF2": 0.62, "RPBE": 1.13, "ωB97M-V": 0.67}, "agreement": "The slab's 4 methods with dispersion span 0.13 eV, or 24% of r²SCAN+rVV10's value.", "zero_point_term_to_add_eV": {"r²SCAN+rVV10": -0.06}}, {"quantity": "adsorption energy", "definition": "The energy of the adsorbed complex less that of the reactants apart. It's negative where the gas binds, before it reacts. Only places near the reacting sites were searched.", "eV": {"CCSD(T) on a cluster": -0.48, "HSE06-D3(BJ)": -0.59, "rev-vdW-DF2": -0.57, "RPBE": -0.18, "ωB97M-V": -0.49}, "zero_point_term_to_add_eV": {"r²SCAN+rVV10": 0.05}}, {"quantity": "reaction energy", "definition": "The energy of the products apart less that of the reactants apart. It's negative where the step releases energy. The surface after was relaxed from this path's end, and may not be in its lowest form.", "eV": {"r²SCAN+rVV10": 0.69, "CCSD(T) on a cluster": 0.75, "HSE06-D3(BJ)": 0.68, "rev-vdW-DF2": 0.62, "RPBE": 0.24, "ωB97M-V": 0.69}, "agreement": "The slab's 4 methods with dispersion agree on the sign, and span 0.07 eV, or 10% of r²SCAN+rVV10's value. RPBE, without dispersion, has the same sign as r²SCAN+rVV10.", "zero_point_term_to_add_eV": {"r²SCAN+rVV10": 0.09}}, {"quantity": "reaction energy to the lowest product found", "definition": "The same equation's energy, to the lowest product of a separate search over sites and conformers, which a learned potential proposed and DFT relaxed. No path to that product was calculated. This case's series take this value. Its route or site: directly. In it O80 is bonded to H106 and Si75; H106 is bonded to O80.", "eV": {"r²SCAN+rVV10": 0.43, "CCSD(T) on a cluster": 0.5, "HSE06-D3(BJ)": 0.47, "rev-vdW-DF2": 0.4, "RPBE": 0.2, "ωB97M-V": 0.44}, "agreement": "The slab's 4 methods with dispersion agree on the sign, and span 0.07 eV, or 16% of r²SCAN+rVV10's value. RPBE, without dispersion, has the same sign as r²SCAN+rVV10."}, {"quantity": "reaction energy before anything leaves", "definition": "The energy of the path's end less that of the reactants apart.", "eV": {"r²SCAN+rVV10": 0.31, "CCSD(T) on a cluster": 0.41, "HSE06-D3(BJ)": 0.3, "rev-vdW-DF2": 0.32, "RPBE": 0.27, "ωB97M-V": 0.33}, "agreement": "The slab's 4 methods with dispersion agree on the sign, and span 0.03 eV, or 10% of r²SCAN+rVV10's value. RPBE, without dispersion, has the same sign as r²SCAN+rVV10.", "zero_point_term_to_add_eV": {"r²SCAN+rVV10": 0.11}}, {"quantity": "desorption energy of what leaves", "definition": "The energy of the products apart less that of the path's end. It includes the surface's relaxation afterwards, and no barrier to it was searched for. In r²SCAN+rVV10 its surface after the step lies 0.26 eV above the lowest product found, so a better way to the gas may need up to that much less.", "eV": {"r²SCAN+rVV10": 0.38, "CCSD(T) on a cluster": 0.34, "HSE06-D3(BJ)": 0.39, "rev-vdW-DF2": 0.3, "RPBE": -0.03, "ωB97M-V": 0.36}, "agreement": "The slab's 4 methods with dispersion agree on the sign, and span 0.09 eV, or 24% of r²SCAN+rVV10's value.", "zero_point_term_to_add_eV": {"r²SCAN+rVV10": -0.02}}], "rate_constants": {"about": "log₁₀ of rates in s⁻¹ over one saddle at one site, by harmonic transition-state theory. Each takes its method's energies, and r²SCAN+rVV10's quantum vibrations of the atoms that the zero-point terms cover, with those under 50 cm⁻¹ raised to that. The spread is that of the methods with dispersion. It isn't the whole error, since tunnelling, other paths, anharmonic motion and the other atoms' entropy are left out. None is given where a barrier is too low for the theory, or from a molecule that the method binds by under 3kT. They haven't been checked against measurements, and aren't rates of growth or etching.", "tables": [{"of": "From the gas over saddle 1. It's for a free site and an ideal gas at 1 Torr, and holds while adsorbed molecules mostly desorb again. None is given where they would mostly fill the site.", "rates": [{"celsius": 25, "log10_per_second": {"r²SCAN+rVV10": -12.9, "CCSD(T) on a cluster": -17.9, "HSE06-D3(BJ)": -14.9, "rev-vdW-DF2": -14.5, "RPBE": -22.3, "ωB97M-V": -15.5}, "spread_in_decades": 5.0}, {"celsius": 250, "log10_per_second": {"r²SCAN+rVV10": -6.6, "CCSD(T) on a cluster": -9.4, "HSE06-D3(BJ)": -7.7, "rev-vdW-DF2": -7.5, "RPBE": -11.9, "ωB97M-V": -8.0}, "spread_in_decades": 2.8}, {"celsius": 600, "log10_per_second": {"r²SCAN+rVV10": -3.1, "CCSD(T) on a cluster": -4.8, "HSE06-D3(BJ)": -3.8, "rev-vdW-DF2": -3.6, "RPBE": -6.3, "ωB97M-V": -4.0}, "spread_in_decades": 1.7}]}, {"of": "From the adsorbed complex over saddle 1. The molecule can desorb instead, so this doesn't rank gases by how readily they react.", "rates": [{"celsius": 25, "log10_per_second": {"r²SCAN+rVV10": -12.6, "CCSD(T) on a cluster": -15.3, "HSE06-D3(BJ)": -14.2, "rev-vdW-DF2": -13.4, "RPBE": -14.7, "ωB97M-V": -13.0}, "spread_in_decades": 2.7}, {"celsius": 250, "log10_per_second": {"r²SCAN+rVV10": -2.0, "CCSD(T) on a cluster": -3.5, "HSE06-D3(BJ)": -2.9, "rev-vdW-DF2": -2.4, "RPBE": null, "ωB97M-V": -2.2}, "spread_in_decades": 1.5}, {"celsius": 600, "log10_per_second": {"r²SCAN+rVV10": 3.7, "CCSD(T) on a cluster": 2.7, "HSE06-D3(BJ)": 3.1, "rev-vdW-DF2": 3.4, "RPBE": null, "ωB97M-V": 3.5}, "spread_in_decades": 1.0}]}, {"of": "Backwards from the path's end over saddle 1. The molecule can desorb instead, so this doesn't rank gases by how readily they react.", "rates": [{"celsius": 25, "log10_per_second": {"r²SCAN+rVV10": 3.5, "CCSD(T) on a cluster": 0.4, "HSE06-D3(BJ)": 1.4, "rev-vdW-DF2": 2.2, "RPBE": null, "ωB97M-V": 1.3}, "spread_in_decades": 3.1}, {"celsius": 250, "log10_per_second": {"r²SCAN+rVV10": 6.8, "CCSD(T) on a cluster": 5.0, "HSE06-D3(BJ)": 5.6, "rev-vdW-DF2": 6.1, "RPBE": null, "ωB97M-V": 5.6}, "spread_in_decades": 1.8}, {"celsius": 600, "log10_per_second": {"r²SCAN+rVV10": 8.6, "CCSD(T) on a cluster": 7.5, "HSE06-D3(BJ)": 7.8, "rev-vdW-DF2": 8.1, "RPBE": null, "ωB97M-V": 7.8}, "spread_in_decades": 1.1}]}]}, "states": {"about": "All of these are r²SCAN+rVV10's, unless a key names another method. An atom's number is its place in the cell, and a bonded neighbour is any atom within about 1.3 times the sum of the covalent radii, which at a saddle can be a mere contact. Energies count from the surface before the step, with any arriving gas far away. An imaginary wavenumber is from DFT's curvature along a direction that the optimiser's model gave, so its size is a lower limit. Stiff vibrations are the harmonic ones above 1300 cm⁻¹, of the atoms around the reacting bonds alone. A slab's gap and edges are those of the whole thin slab at its k-points, surface states and underside included, so they aren't the material's own. Where a molecule has no bound empty level, its LUMO is a state of its box. The dipole is the whole cell's, and is positive where its positive end is on top.", "in_order": [{"state": "the surface before the step", "is": "a minimum", "lengths_Å": {"Si79–O80": 1.59}, "bonded_neighbours_Å": {"Si79": "F101 1.57, F100 1.57, F103 1.57, O80 1.59", "O80": "Si79 1.59, Si75 1.61"}, "bader_charges_e": {"Si79": 3.39, "O80": -1.67}, "gap_eV": {"r²SCAN+rVV10": 6.31, "HSE06-D3(BJ)": 7.44}, "band_edges_from_the_vacuum_eV": {"r²SCAN+rVV10": {"highest_filled": -8.31, "lowest_empty": -2.0}, "HSE06-D3(BJ)": {"highest_filled": -9.24, "lowest_empty": -1.8}}, "dipole_e_Å": -0.59, "angles_deg": {"Si79–O80–Si75": 150}}, {"state": "the arriving gas", "is": "a molecule of HCl", "lengths_Å": {"Cl105–H106": 1.28}, "stiff_vibrations_per_cm": [2973], "bonded_neighbours_Å": {"Cl105": "H106 1.28", "H106": "Cl105 1.28"}, "bader_charges_e": {"Cl105": -0.29, "H106": 0.29}, "homo_lumo_gap_eV": {"r²SCAN+rVV10": 7.77, "HSE06-D3(BJ)": 8.29}}, {"state": "the adsorbed complex", "is": "a minimum off the path, the lowest that was found with the gas whole, which may lie at another site", "lengths_Å": {"Cl105–H106": 1.37, "H106–O96": 1.51, "Cl105–H99": 2.35}, "stiff_vibrations_per_cm": [1851], "bonded_neighbours_Å": {"O96": "H97 0.98, Si72 1.65", "H99": "O98 0.97", "Cl105": "H106 1.37", "H106": "Cl105 1.37"}, "bader_charges_e": {"O96": -1.44, "H99": 0.63, "Cl105": -0.5, "H106": 0.47, "sum over the atoms from the gas": -0.03}, "gap_eV": {"r²SCAN+rVV10": 6.31, "HSE06-D3(BJ)": 7.26}, "dipole_e_Å": -0.87}, {"state": "the path's start", "is": "a minimum", "energy_eV": -0.25, "lengths_Å": {"Si79–Cl105": 4.59, "O80–H106": 2.77, "Cl105–H106": 1.3, "Si79–O80": 1.58}}, {"state": "saddle 1", "is": "a saddle", "energy_eV": 0.84, "lengths_Å": {"Si79–Cl105": 2.59, "O80–H106": 1.09, "Cl105–H106": 1.72, "Si79–O80": 1.71}, "angles_deg": {"H106–Cl105–Si79": 55, "O80–Si79–Cl105": 72, "Cl105–H106–O80": 136, "Si79–O80–H106": 97}, "imaginary_wavenumber_per_cm": 256, "stiff_vibrations_per_cm": [2028], "bonded_neighbours_Å": {"Si79": "F100 1.56, F101 1.57, F103 1.60, O80 1.71, Cl105 2.59", "O80": "H106 1.09, Si75 1.71, Si79 1.71", "Cl105": "Si79 2.59", "H106": "O80 1.09"}, "bader_charges_e": {"Si79": 3.35, "O80": -1.57, "Cl105": -0.67}, "gap_eV": {"r²SCAN+rVV10": 6.15, "HSE06-D3(BJ)": 7.05}, "dipole_e_Å": -0.7}, {"state": "intermediate 1", "is": "a minimum", "energy_eV": 0.65, "lengths_Å": {"Si79–Cl105": 2.19, "O80–H106": 0.98, "Cl105–H106": 2.27, "Si79–O80": 1.81}}, {"state": "saddle 2", "is": "a saddle", "energy_eV": 0.69, "lengths_Å": {"Si79–Cl105": 2.13, "O80–H106": 0.97, "Cl105–H106": 2.29, "Si79–O80": 1.87}, "angles_deg": {"H106–Cl105–Si79": 65, "O80–Si79–Cl105": 83, "Cl105–H106–O80": 102, "Si79–O80–H106": 110}, "imaginary_wavenumber_per_cm": 44, "stiff_vibrations_per_cm": [3626], "bonded_neighbours_Å": {"Si79": "F100 1.59, F101 1.59, F103 1.64, O80 1.87, Cl105 2.13", "O80": "H106 0.97, Si75 1.71, Si79 1.87", "Cl105": "Si79 2.13", "H106": "O80 0.97"}, "bader_charges_e": {"Si79": 3.32, "O80": -1.51, "Cl105": -0.76, "H106": 0.66}, "gap_eV": {"r²SCAN+rVV10": 6.28, "HSE06-D3(BJ)": 7.3}, "dipole_e_Å": -0.76}, {"state": "the path's end", "is": "a minimum", "energy_eV": 0.31, "lengths_Å": {"Si79–Cl105": 1.99, "O80–H106": 0.96, "Cl105–H106": 3.25, "Si79–O80": 3.0}, "stiff_vibrations_per_cm": [3860], "bonded_neighbours_Å": {"Si79": "F100 1.56, F103 1.57, F101 1.57, Cl105 1.99", "O80": "H106 0.96, Si75 1.63", "Cl105": "Si79 1.99", "H106": "O80 0.96"}, "bader_charges_e": {"Si79": 3.32, "O80": -1.43, "Cl105": -0.76}, "gap_eV": {"r²SCAN+rVV10": 6.31, "HSE06-D3(BJ)": 7.39}, "dipole_e_Å": -0.21}, {"state": "the surface after the step", "is": "a minimum", "lengths_Å": {"O80–H106": 0.96}, "stiff_vibrations_per_cm": [3886], "bonded_neighbours_Å": {"O80": "H106 0.96, Si75 1.62", "H106": "O80 0.96"}, "bader_charges_e": {"O80": -1.44}, "gap_eV": {"r²SCAN+rVV10": 6.36, "HSE06-D3(BJ)": 7.43}, "band_edges_from_the_vacuum_eV": {"r²SCAN+rVV10": {"highest_filled": -7.96, "lowest_empty": -1.6}, "HSE06-D3(BJ)": {"highest_filled": -8.88, "lowest_empty": -1.45}}, "dipole_e_Å": -0.2}, {"state": "the leaving gas", "is": "a molecule of SiClF₃", "lengths_Å": {"Si79–Cl105": 2.0}, "bonded_neighbours_Å": {"Si79": "F101 1.56, F100 1.56, F103 1.56, Cl105 2.00", "Cl105": "Si79 2.00"}, "bader_charges_e": {"Si79": 3.32, "Cl105": -0.77}, "homo_lumo_gap_eV": {"r²SCAN+rVV10": 8.66, "HSE06-D3(BJ)": 9.2}}]}, "structures": {"about": "Positions in Å of the reacting groups and the atoms that hold them, with the vacuum along +z. The minima and saddles are r²SCAN+rVV10's. The slab is periodic in its plane, so two bonded atoms may be printed a cell apart.", "the path's start": "Si75 12.93 8.46 14.57; Si79 11.59 8.92 17.30; O80 12.40 8.29 16.10; F100 12.27 8.61 18.67; F101 10.13 8.33 17.33; F103 11.44 10.48 17.15; Cl105 12.33 4.56 16.09; H106 12.70 5.61 15.44", "saddle 1": "Si75 12.96 8.47 14.49; Si79 11.55 9.38 17.10; O80 12.37 8.29 16.08; F100 11.99 9.45 18.59; F101 10.05 9.68 16.75; F103 12.25 10.69 16.50; Cl105 10.72 6.99 17.65; H106 11.91 7.38 16.46", "saddle 2": "Si75 12.96 8.48 14.49; Si79 11.30 9.36 17.15; O80 12.29 8.23 16.04; F100 11.36 10.19 18.50; F101 9.90 9.54 16.40; F103 12.14 10.50 16.33; Cl105 10.87 7.54 18.18; H106 12.12 7.30 16.29", "the path's end": "Si75 12.94 8.46 14.58; Si79 10.58 9.54 18.11; O80 12.37 8.22 16.09; F100 9.55 10.31 19.00; F101 9.76 8.50 17.26; F103 11.23 10.60 17.15; Cl105 11.93 8.64 19.28; H106 12.27 7.30 16.33"}, "run_times": ["r²SCAN+rVV10 relaxation, with the learned potential PET-MAD choosing the steps, 19 runs (100 to 106 atoms): 42 to 147 s each on 16 vCPUs (AMD EPYC, AMD EPYC 9755, Intel Xeon, Intel Xeon 6975P-C).", "r²SCAN+rVV10 single point, with a search for lower electronic states, 24 runs (100 to 106 atoms): 35 to 211 s each on 16 vCPUs (AMD EPYC, AMD EPYC 9755, Intel Xeon).", "search for the lowest product with the learned potential PET-MAD and D3(BJ), 3 runs (102 to 106 atoms): 504 to 661 s each on 16 vCPUs (AMD EPYC).", "r²SCAN+rVV10 relaxation of a molecule in the DFT code, with the learned potential PET-MAD choosing the steps, 4 runs (2 to 5 atoms): 11 to 26 s each on 8 vCPUs (AMD EPYC, Intel Xeon).", "r²SCAN+rVV10 single point of a molecule in the DFT code, with a search for lower electronic states, 4 runs (2 to 5 atoms): 14 to 29 s each on 8 vCPUs (AMD EPYC, Intel Xeon).", "relaxations with the learned potential PET-MAD and D3(BJ) (104 atoms): 628 s on 8 vCPUs (Intel Xeon).", "search for the step's paths with the learned potential PET-MAD and D3(BJ) (106 atoms): 6,364 s on 16 vCPUs (AMD EPYC).", "starts for a second search with the learned potential PET-MAD and D3(BJ) (106 atoms): 456 s on 8 vCPUs (Intel Xeon).", "searches for saddles and their ends with a learned potential, and not DFT (106 atoms): 17 s on one shared H100.", "single points on a second search's paths with the learned potential PET-MAD and D3(BJ) (106 atoms): 191 s on 4 vCPUs (Intel Xeon).", "r²SCAN+rVV10 search for saddles and their ends in the DFT code, with the learned potential PET-MAD choosing the steps (106 atoms): 1,140 s on 16 vCPUs (AMD EPYC).", "first guesses at the step's saddles with the learned potential PET-MAD and D3(BJ) (106 atoms): 429 s on 16 vCPUs (AMD EPYC).", "relaxations with a learned potential, and not DFT (101 atoms): 14 s on one shared H100.", "checks of the proposed structures with the learned potential PET-MAD and D3(BJ) (106 atoms): 62 s on 8 vCPUs (AMD EPYC).", "rev-vdW-DF2 single point, with a search for lower electronic states, 2 runs (101 to 104 atoms): 36 to 54 s each on 16 vCPUs (Intel Xeon).", "RPBE single point, with a search for lower electronic states, 2 runs (101 to 104 atoms): 23 to 60 s each on 16 vCPUs (Intel Xeon).", "HSE06-D3(BJ) single point, with a search for lower electronic states, 2 runs (101 to 104 atoms): 130 to 227 s each on 16 vCPUs (AMD EPYC, Intel Xeon).", "ωB97M-V single point, with a search for lower electronic states, 2 runs (101 to 104 atoms): 1,189 to 1,198 s each on 16 vCPUs (Intel Xeon).", "rev-vdW-DF2 single point of a molecule in the DFT code, with a search for lower electronic states, 2 runs (2 to 5 atoms): 11 to 20 s each on 8 vCPUs (AMD EPYC, Intel Xeon).", "RPBE single point of a molecule in the DFT code, with a search for lower electronic states, 2 runs (2 to 5 atoms): 6 to 11 s each on 8 vCPUs (AMD EPYC, Intel Xeon).", "HSE06-D3(BJ) single point of a molecule in the DFT code, with a search for lower electronic states, 2 runs (2 to 5 atoms): 11 to 21 s each on 8 vCPUs (AMD EPYC, Intel Xeon).", "ωB97M-V single point of a molecule in the DFT code, with a search for lower electronic states, 2 runs (2 to 5 atoms): 27 to 57 s each on 8 vCPUs (AMD EPYC, Intel Xeon).", "rev-vdW-DF2 single points on 5 structures in the DFT code, with a search for lower electronic states (106 atoms): 223 s on 16 vCPUs (AMD EPYC).", "RPBE single points on 5 structures in the DFT code, with a search for lower electronic states (106 atoms): 145 s on 16 vCPUs (AMD EPYC).", "HSE06-D3(BJ) single points on 5 structures in the DFT code, with a search for lower electronic states (106 atoms): 1,077 s on 16 vCPUs (Intel Xeon).", "ωB97M-V single points on 5 structures in the DFT code, with a search for lower electronic states (106 atoms): 4,293 s on 16 vCPUs (Intel Xeon).", "r²SCAN+rVV10 force constants by finite differences in the DFT code, 6 runs (101 to 106 atoms): 151 to 845 s each on 16 vCPUs (AMD EPYC, Intel Xeon).", "r²SCAN+rVV10 force constants by finite differences in the DFT code, 2 runs (2 to 5 atoms): 23 to 114 s each on 8 vCPUs (AMD EPYC, Intel Xeon).", "single points of a molecule or a capped cluster in HSE06-D3(BJ), ωB97M-V, r²SCAN+rVV10, in a triple-zeta basis, in the DFT code, 9 runs (2 to 11 atoms): 3 to 10 s each on 8 vCPUs (AMD EPYC, Intel Xeon).", "CCSD(T) of a molecule or a capped cluster in a triple-zeta basis, with MP2 in a quadruple-zeta one, in the DFT code, 5 runs (9 to 11 atoms): 22 to 55 s each on 16 vCPUs (AMD EPYC, Intel Xeon).", "CCSD(T) of a molecule or a capped cluster in a triple-zeta basis, with MP2 in a quadruple-zeta one, in the DFT code, 4 runs (2 to 6 atoms): 3 to 11 s each on 8 vCPUs (AMD EPYC)."]}